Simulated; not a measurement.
{"formula": "C15H10O3", "space_group": "Cc", "property": "spin–orbit splittings at the band edges", "method": {"name": "r²SCAN with spin–orbit coupling", "program": "dft", "known_error": "In our tests on 11 semiconductors with no atom heavier than tellurium, r²SCAN's split-off energies were typically 5% under the measured ones (in Carrier and Wei, arXiv:cond-mat/0403409), while its gaps are usually too narrow, and its spin splittings have had only one test against measurement (Sakano et al., arXiv:1205.3005)."}, "notes": ["The bands, and so the gap, were made self-consistent with spin–orbit coupling, with no atom moved.", "Coordinates of k are in the reciprocal axes of the conventional cell.", "The remaining notes are on the crystal's structure and ground state.", "In a crystal of molecules, the gap in r²SCAN+rVV10 was typically 35 to 45% narrower than by G₀W₀ in our tests."], "values": {"r²SCAN_gap_without_the_coupling_eV": 2.28, "r²SCAN_gap_with_the_coupling_eV": 2.28, "valence_top_at": "near k = (0.51, 0.11, −0.03)", "conduction_bottom_at": "near k = (0.5, 0, −0.17)", "valence_spin_splitting_meV": 0, "valence_spin_splitting_coefficient_α_eV_Å": "under 0.05", "conduction_spin_splitting_meV": 0}, "structure": {"cell": {"a": 5.037, "b": 20.94, "c": 10.049, "beta": 96.19}, "sites": [["C", "4a", 0, 0.0146, 0], ["C", "4a", 0.0119, 0.4342, 0.2751], ["C", "4a", 0.0681, 0.3489, 0.8472], ["C", "4a", 0.1333, 0.2981, 0.7674], ["C", "4a", 0.1418, 0.3267, 0.3508], ["C", "4a", 0.15, 0.1217, 0.0605], ["C", "4a", 0.1576, 0.3763, 0.2639], ["C", "4a", 0.1708, 0.0128, 0.9005], ["C", "4a", 0.2266, 0.2156, 0.431], ["C", "4a", 0.2909, 0.2668, 0.3506], ["C", "4a", 0.3231, 0.1188, 0.9617], ["C", "4a", 0.3336, 0.065, 0.8802], ["C", "4a", 0.3649, 0.1583, 0.4295], ["C", "4a", 0.4981, 0.2594, 0.2696], ["C", "4a", 0.4881, 0.4299, 0.5787], ["H", "4a", 0.0637, 0.2207, 0.4919], ["H", "4a", 0.0569, 0.2011, 0.7098], ["H", "4a", 0.1738, 0.394, 0.847], ["H", "4a", 0.1473, 0.1644, 0.121], ["H", "4a", 0.1805, 0.0289, 0.3373], ["H", "4a", 0.2258, 0.4721, 0.0897], ["H", "4a", 0.3116, 0.1188, 0.4913], ["H", "4a", 0.2908, 0.3031, 0.7029], ["H", "4a", 0.2874, 0.3727, 0.1853], ["H", "4a", 0.3495, 0.4287, 0.6541], ["O", "4a", 0.0311, 0.4813, 0.2], ["O", "4a", 0.3493, 0.4634, 0.0188], ["O", "4a", 0.4797, 0.1712, 0.9484]], "relaxed_in": "r²SCAN+rVV10", "starting_structure": "a measured one from the Crystallography Open Database"}, "ground_state": {"method": "r²SCAN+rVV10", "program": "dft", "energy_above_hull_meV_per_atom": 215, "magnetic_order": "none"}, "notes_on_the_results": {"notes": ["Without the coupling, neither edge is a threefold level that lies clear of the other bands, so no split-off energy is given.", "Spins at the valence edge: the band's two branches lie within 1 meV of each other. Near the zone-boundary point k = (0.5, 0.5, 0) they have no splitting that is linear in k, or one with a coefficient under 0.05 eV Å.", "Spins at the conduction edge: the band's two branches lie within 1 meV of each other. The edge lies 0.183 Å⁻¹ from the zone-boundary point k = (0.5, 0.5, 0), where time reversal makes them meet, and 6.7 meV lower than the band there. That is more than the splitting, so the edge has been moved by something else, and no linear coefficient describes it.", "The remaining notes are on the crystal's structure and ground state.", "Its volume ends 7% smaller than in the measured structure from which it began. The calculation leaves out thermal and zero-point expansion."]}, "run_times": {"this_property": ["r²SCAN single point, 2 runs (56 atoms): 12 s (20 k-points) and 18 s (80 k-points) on 16 vCPUs.", "r²SCAN single point with band energies, 3 runs (56 atoms, 20 k-points): from 15 s (bands at 35 k-points) to 36 s (bands at 45 k-points) on 16 vCPUs, summing to 74 s.", "r²SCAN+SOC single point with band energies (56 atoms, 20 k-points, with a search for the band edges over many further k-points): 2.6 min on 16 vCPUs (Intel Xeon).", "Together these used 69 vCPU-minutes."]}}